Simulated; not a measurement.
{"material": "amorphous Y₀.₉B₀.₁O₁.₅ on GaN", "family": "amorphous insulators on GaN and silicon carbide", "design": {"channel": "GaN", "host": "Y", "guest": "B", "share": 0.1, "nitrogen": 0}, "what": "one periodic stack of amorphous Y₀.₉B₀.₁O₁.₅ and GaN(0001), with two interfaces", "formula": "Ga120Y38B4H18N120O72", "method": "Quenched from the melt with the learned potential PET-MAD, and partly relaxed in r²SCAN with the channel's inner planes held. The barriers use this stack's line-up, HSE06 edges for the channel, and dielectric-dependent PBE0 edges for the vibrating glass. The channel is two mirrored halves, whose backs are capped with hydrogen and face each other across a gap.", "check_against_measurements": {"summary": "Barriers for holes were compared with 18 photoemission values from three groups, mostly of simple oxides on GaN. A change of insulator within one group's values was 0.63 eV off, against 1.03 eV for predicting no change, but among the metal oxides alone it was hardly better than predicting no change. Barriers for electrons failed the same check (1.6 eV off, no better than no change), and oxynitrides, the interface's own dipole and the other properties are unchecked.", "properties": {"barrier for holes": {"bar": "missed, with an error in a change of 0.63 eV, where 0.5 was allowed and predicting no change gives 1.03", "least_change_taken_as_resolved": "0.65 eV"}}, "failed": {"barrier for electrons": "an error in a change of 1.63 eV, against a bar of 0.50 and 1.60 for predicting no change"}}, "known_limit": "Against 12 measured cases on GaN and SiC, ten of this method's conduction edges were within about 0.8 eV, as often high as low. MgO's was about 3 eV too low, and that of an oxide of Al and Ti 1.5 eV too high. So a change in the barrier for electrons between insulators was no better than predicting none.", "caveats": ["By our own rule, a cell is partly crystallised if its cations' strongest Bragg peak is over half a perfect crystal's. Glassy ones have 0.15 to 0.4 of it, and some lie between.", "The hybrid's gaps of these glasses can miss those of real films by about 2 eV either way. Silica's is 9.9 eV against a measured 8.9 (Afanas'ev and Stesmans, 2000), and MgO's barriers on GaN are 2.3 eV for holes and 0.1 for electrons, against a measured 1.2 and 2.8 (Supardan and colleagues, 2019)."], "quench_ps": 13.8, "partly_crystallised": false, "strongest_bragg_peak_of_the_cations": 0.239, "barriers_ev": {"electrons": 1.671, "holes": 1.122}, "r2scan_gap_at_one_k_point_ev": 2.39, "largest_force_left_ev_angstrom": 0.073, "structure_from_learned_potential": {"lattice_angstrom": [[9.567, 5.524, 0.0], [-9.567, 5.524, 0.0], [0.0, 0.0, 46.033]], "sites_fractional": [["Ga", 0.0012, 0.497, 0.611], ["Ga", 0.1635, 0.8299, 0.6098], ["Ga", 0.001, 0.0013, 0.6023], ["Ga", 0.1744, 0.3427, 0.6109], ["Ga", 0.3339, 0.6775, 0.6097], ["Ga", 0.3375, 0.1627, 0.6089], ["Ga", 0.5008, 0.5057, 0.6134], ["Ga", 0.6685, 0.8333, 0.6114], ["Ga", 0.5058, 0.0012, 0.6089], ["Ga", 0.668, 0.3352, 0.6025], ["Ga", 0.8289, 0.6662, 0.6128], ["Ga", 0.8374, 0.1675, 0.6097], ["N", 0.1615, 0.6645, 0.5951], ["N", 0.3339, 0.9951, 0.5951], ["N", 0.1709, 0.1702, 0.5964], ["N", 0.3382, 0.508, 0.5962], ["N", 0.5066, 0.8368, 0.595], ["N", 0.5005, 0.3375, 0.5962], ["N", 0.6661, 0.6657, 0.5967], ["N", 0.8335, 0.9998, 0.5948], ["N", 0.6719, 0.1702, 0.5947], ["N", 0.8358, 0.5034, 0.5962], ["N", 0.9962, 0.8311, 0.5958], ["N", 0.004, 0.3332, 0.5957], ["Ga", 0.1664, 0.666, 0.5533], ["Ga", 0.3332, 0.9985, 0.5531], ["Ga", 0.1685, 0.1691, 0.5528], ["Ga", 0.3347, 0.5018, 0.554], ["Ga", 0.5008, 0.8331, 0.5532], ["Ga", 0.4989, 0.3351, 0.5529], ["Ga", 0.6663, 0.6663, 0.5543], ["Ga", 0.8311, 0.9992, 0.5524], ["Ga", 0.6672, 0.1656, 0.5522], ["Ga", 0.836, 0.5026, 0.5531], ["Ga", 0.9994, 0.8309, 0.5528], ["Ga", 0.0009, 0.3338, 0.5536], ["N", 0.0, 0.5, 0.5392], ["N", 0.1667, 0.8333, 0.5392], ["N", 0.0, 0.0, 0.5392], ["N", 0.1667, 0.3333, 0.5392], ["N", 0.3333, 0.6667, 0.5392], ["N", 0.3333, 0.1667, 0.5392], ["N", 0.5, 0.5, 0.5392], ["N", 0.6667, 0.8333, 0.5392], ["N", 0.5, 0.0, 0.5392], ["N", 0.6667, 0.3333, 0.5392], ["N", 0.8333, 0.6667, 0.5392], ["N", 0.8333, 0.1667, 0.5392], ["Ga", 0.0, 0.5, 0.4967], ["Ga", 0.1667, 0.8333, 0.4967], ["Ga", 0.0, 0.0, 0.4967], ["Ga", 0.1667, 0.3333, 0.4967], ["Ga", 0.3333, 0.6667, 0.4967], ["Ga", 0.3333, 0.1667, 0.4967], ["Ga", 0.5, 0.5, 0.4967], ["Ga", 0.6667, 0.8333, 0.4967], ["Ga", 0.5, 0.0, 0.4967], ["Ga", 0.6667, 0.3333, 0.4967], ["Ga", 0.8333, 0.6667, 0.4967], ["Ga", 0.8333, 0.1667, 0.4967], ["N", 0.1667, 0.6667, 0.4828], ["N", 0.3333, 1.0, 0.4828], ["N", 0.1667, 0.1667, 0.4828], ["N", 0.3333, 0.5, 0.4828], ["N", 0.5, 0.8333, 0.4828], ["N", 0.5, 0.3333, 0.4828], ["N", 0.6667, 0.6667, 0.4828], ["N", 0.8333, 1.0, 0.4828], ["N", 0.6667, 0.1667, 0.4828], ["N", 0.8333, 0.5, 0.4828], ["N", 0.0, 0.8333, 0.4828], ["N", 1.0, 0.3333, 0.4828], ["Ga", 0.1667, 0.6667, 0.4403], ["Ga", 0.3333, 1.0, 0.4403], ["Ga", 0.1667, 0.1667, 0.4403], ["Ga", 0.3333, 0.5, 0.4403], ["Ga", 0.5, 0.8333, 0.4403], ["Ga", 0.5, 0.3333, 0.4403], ["Ga", 0.6667, 0.6667, 0.4403], ["Ga", 0.8333, 1.0, 0.4403], ["Ga", 0.6667, 0.1667, 0.4403], ["Ga", 0.8333, 0.5, 0.4403], ["Ga", 0.0, 0.8333, 0.4403], ["Ga", 1.0, 0.3333, 0.4403], ["N", 0.0, 0.5, 0.4263], ["N", 0.1667, 0.8333, 0.4263], ["N", 0.0, 0.0, 0.4263], ["N", 0.1667, 0.3333, 0.4263], ["N", 0.3333, 0.6667, 0.4263], ["N", 0.3333, 0.1667, 0.4263], ["N", 0.5, 0.5, 0.4263], ["N", 0.6667, 0.8333, 0.4263], ["N", 0.5, 0.0, 0.4263], ["N", 0.6667, 0.3333, 0.4263], ["N", 0.8333, 0.6667, 0.4263], ["N", 0.8333, 0.1667, 0.4263], ["Ga", 0.0, 0.5, 0.3838], ["Ga", 0.1667, 0.8333, 0.3838], ["Ga", 0.0, 0.0, 0.3838], ["Ga", 0.1667, 0.3333, 0.3838], ["Ga", 0.3333, 0.6667, 0.3838], ["Ga", 0.3333, 0.1667, 0.3838], ["Ga", 0.5, 0.5, 0.3838], ["Ga", 0.6667, 0.8333, 0.3838], ["Ga", 0.5, 0.0, 0.3838], ["Ga", 0.6667, 0.3333, 0.3838], ["Ga", 0.8333, 0.6667, 0.3838], ["Ga", 0.8333, 0.1667, 0.3838], ["N", 0.1667, 0.6667, 0.3699], ["N", 0.3333, 1.0, 0.3699], ["N", 0.1667, 0.1667, 0.3699], ["N", 0.3333, 0.5, 0.3699], ["N", 0.5, 0.8333, 0.3699], ["N", 0.5, 0.3333, 0.3699], ["N", 0.6667, 0.6667, 0.3699], ["N", 0.8333, 1.0, 0.3699], ["N", 0.6667, 0.1667, 0.3699], ["N", 0.8333, 0.5, 0.3699], ["N", 0.0, 0.8333, 0.3699], ["N", 1.0, 0.3333, 0.3699], ["H", 0.3333, 1.0, 0.3478], ["H", 0.1667, 0.1667, 0.3478], ["H", 0.3333, 0.5, 0.3478], ["H", 0.5, 0.8333, 0.3478], ["H", 0.6667, 0.6667, 0.3478], ["H", 0.6667, 0.1667, 0.3478], ["H", 0.8333, 0.5, 0.3478], ["H", 0.0, 0.8333, 0.3478], ["H", 1.0, 0.3333, 0.3478], ["Ga", 0.0066, 0.5088, 0.9993], ["Ga", 0.169, 0.838, 0.0002], ["Ga", 0.9959, 0.0009, 0.9994], ["Ga", 0.1665, 0.3372, 0.0095], ["Ga", 0.3336, 0.6699, 0.0011], ["Ga", 0.3317, 0.1716, 0.9987], ["Ga", 0.5027, 0.4991, 0.9993], ["Ga", 0.6622, 0.8282, 0.9979], ["Ga", 0.4992, 0.0035, 0.9971], ["Ga", 0.6686, 0.3335, 0.0004], ["Ga", 0.8317, 0.6651, 0.0003], ["Ga", 0.8286, 0.1607, 0.9992], ["N", 0.1685, 0.6716, 0.0149], ["N", 0.3348, 0.0062, 0.013], ["N", 0.1635, 0.1671, 0.0145], ["N", 0.3364, 0.5022, 0.0148], ["N", 0.5005, 0.8376, 0.0133], ["N", 0.4999, 0.3326, 0.0138], ["N", 0.6656, 0.6663, 0.0141], ["N", 0.8289, 0.9957, 0.0135], ["N", 0.6657, 0.1654, 0.0138], ["N", 0.837, 0.5012, 0.0142], ["N", 0.9997, 0.8361, 0.0135], ["N", 0.9965, 0.3339, 0.0137], ["Ga", 0.1667, 0.6674, 0.0566], ["Ga", 0.3345, 0.0009, 0.0556], ["Ga", 0.1665, 0.1641, 0.0574], ["Ga", 0.3366, 0.5028, 0.0576], ["Ga", 0.5013, 0.8354, 0.0556], ["Ga", 0.5001, 0.3332, 0.056], ["Ga", 0.667, 0.6675, 0.0561], ["Ga", 0.8322, 0.9988, 0.0558], ["Ga", 0.6656, 0.1658, 0.0559], ["Ga", 0.8336, 0.5003, 0.0563], ["Ga", 1.0, 0.8333, 0.056], ["Ga", 0.9965, 0.3333, 0.0571], ["N", 0.0, 0.5, 0.0703], ["N", 0.1667, 0.8333, 0.0703], ["N", 0.0, 0.0, 0.0703], ["N", 0.1667, 0.3333, 0.0703], ["N", 0.3333, 0.6667, 0.0703], ["N", 0.3333, 0.1667, 0.0703], ["N", 0.5, 0.5, 0.0703], ["N", 0.6667, 0.8333, 0.0703], ["N", 0.5, 0.0, 0.0703], ["N", 0.6667, 0.3333, 0.0703], ["N", 0.8333, 0.6667, 0.0703], ["N", 0.8333, 0.1667, 0.0703], ["Ga", 0.0, 0.5, 0.1128], ["Ga", 0.1667, 0.8333, 0.1128], ["Ga", 0.0, 0.0, 0.1128], ["Ga", 0.1667, 0.3333, 0.1128], ["Ga", 0.3333, 0.6667, 0.1128], ["Ga", 0.3333, 0.1667, 0.1128], ["Ga", 0.5, 0.5, 0.1128], ["Ga", 0.6667, 0.8333, 0.1128], ["Ga", 0.5, 0.0, 0.1128], ["Ga", 0.6667, 0.3333, 0.1128], ["Ga", 0.8333, 0.6667, 0.1128], ["Ga", 0.8333, 0.1667, 0.1128], ["N", 0.1667, 0.6667, 0.1267], ["N", 0.3333, 1.0, 0.1267], ["N", 0.1667, 0.1667, 0.1267], ["N", 0.3333, 0.5, 0.1267], ["N", 0.5, 0.8333, 0.1267], ["N", 0.5, 0.3333, 0.1267], ["N", 0.6667, 0.6667, 0.1267], ["N", 0.8333, 1.0, 0.1267], ["N", 0.6667, 0.1667, 0.1267], ["N", 0.8333, 0.5, 0.1267], ["N", 0.0, 0.8333, 0.1267], ["N", 1.0, 0.3333, 0.1267], ["Ga", 0.1667, 0.6667, 0.1693], ["Ga", 0.3333, 1.0, 0.1693], ["Ga", 0.1667, 0.1667, 0.1693], ["Ga", 0.3333, 0.5, 0.1693], ["Ga", 0.5, 0.8333, 0.1693], ["Ga", 0.5, 0.3333, 0.1693], ["Ga", 0.6667, 0.6667, 0.1693], ["Ga", 0.8333, 1.0, 0.1693], ["Ga", 0.6667, 0.1667, 0.1693], ["Ga", 0.8333, 0.5, 0.1693], ["Ga", 0.0, 0.8333, 0.1693], ["Ga", 1.0, 0.3333, 0.1693], ["N", 0.0, 0.5, 0.1832], ["N", 0.1667, 0.8333, 0.1832], ["N", 0.0, 0.0, 0.1832], ["N", 0.1667, 0.3333, 0.1832], ["N", 0.3333, 0.6667, 0.1832], ["N", 0.3333, 0.1667, 0.1832], ["N", 0.5, 0.5, 0.1832], ["N", 0.6667, 0.8333, 0.1832], ["N", 0.5, 0.0, 0.1832], ["N", 0.6667, 0.3333, 0.1832], ["N", 0.8333, 0.6667, 0.1832], ["N", 0.8333, 0.1667, 0.1832], ["Ga", 0.0, 0.5, 0.2257], ["Ga", 0.1667, 0.8333, 0.2257], ["Ga", 0.0, 0.0, 0.2257], ["Ga", 0.1667, 0.3333, 0.2257], ["Ga", 0.3333, 0.6667, 0.2257], ["Ga", 0.3333, 0.1667, 0.2257], ["Ga", 0.5, 0.5, 0.2257], ["Ga", 0.6667, 0.8333, 0.2257], ["Ga", 0.5, 0.0, 0.2257], ["Ga", 0.6667, 0.3333, 0.2257], ["Ga", 0.8333, 0.6667, 0.2257], ["Ga", 0.8333, 0.1667, 0.2257], ["N", 0.1667, 0.6667, 0.2396], ["N", 0.3333, 1.0, 0.2396], ["N", 0.1667, 0.1667, 0.2396], ["N", 0.3333, 0.5, 0.2396], ["N", 0.5, 0.8333, 0.2396], ["N", 0.5, 0.3333, 0.2396], ["N", 0.6667, 0.6667, 0.2396], ["N", 0.8333, 1.0, 0.2396], ["N", 0.6667, 0.1667, 0.2396], ["N", 0.8333, 0.5, 0.2396], ["N", 0.0, 0.8333, 0.2396], ["N", 1.0, 0.3333, 0.2396], ["H", 0.3333, 1.0, 0.2617], ["H", 0.1667, 0.1667, 0.2617], ["H", 0.3333, 0.5, 0.2617], ["H", 0.5, 0.8333, 0.2617], ["H", 0.6667, 0.6667, 0.2617], ["H", 0.6667, 0.1667, 0.2617], ["H", 0.8333, 0.5, 0.2617], ["H", 0.0, 0.8333, 0.2617], ["H", 1.0, 0.3333, 0.2617], ["Y", 0.1391, 0.2177, 0.9361], ["Y", 0.805, 0.0094, 0.8422], ["O", 0.9868, 0.4756, 0.6505], ["O", 0.5403, 0.2987, 0.7188], ["Y", 0.6821, 0.6124, 0.8579], ["O", 0.3537, 0.1513, 0.6476], ["O", 0.5953, 0.0026, 0.8441], ["O", 0.1268, 0.2219, 0.6992], ["Y", 0.8609, 0.349, 0.938], ["Y", 0.4327, 0.8234, 0.7361], ["Y", 0.3882, 0.3621, 0.8852], ["O", 0.7593, 0.2094, 0.7726], ["Y", 0.1997, 0.351, 0.74], ["B", 0.0728, 0.3169, 0.8137], ["Y", 0.378, 0.1041, 0.7388], ["O", 0.0222, 0.1983, 0.8297], ["O", 0.3908, 0.4534, 0.7132], ["O", 0.0033, 0.0169, 0.9592], ["Y", 0.3661, 0.5909, 0.6757], ["O", 0.8199, 0.9516, 0.7071], ["O", 0.2071, 0.7209, 0.7153], ["O", 0.4393, 0.8054, 0.9086], ["O", 0.8518, 0.758, 0.8947], ["O", 0.2539, 0.1207, 0.8237], ["Y", 0.1867, 0.8088, 0.7963], ["O", 0.1351, 0.8386, 0.9041], ["O", 0.8513, 0.976, 0.795], ["O", 0.7851, 0.9386, 0.8928], ["O", 0.1436, 0.829, 0.6491], ["O", 0.8334, 0.5553, 0.84], ["Y", 0.4613, 0.6305, 0.9321], ["O", 0.4873, 0.0059, 0.7102], ["Y", 0.9118, 0.6704, 0.7472], ["O", 0.8436, 0.1507, 0.6486], ["O", 0.9566, 0.9443, 0.8613], ["O", 0.7253, 0.4579, 0.7678], ["O", 0.5326, 0.0245, 0.6478], ["O", 0.3033, 0.1852, 0.9596], ["O", 0.1624, 0.6113, 0.8839], ["Y", 0.7396, 0.3201, 0.7309], ["O", 0.5273, 0.7636, 0.7012], ["Y", 0.4381, 0.3096, 0.8096], ["Y", 0.3778, 0.837, 0.8635], ["Y", 0.9933, 0.6552, 0.8742], ["O", 0.1614, 0.8175, 0.843], ["O", 0.2151, 0.1463, 0.902], ["O", 0.0856, 0.9105, 0.7648], ["Y", 0.0403, 0.0026, 0.7159], ["O", 0.3251, 0.6546, 0.9621], ["O", 0.9645, 0.2573, 0.9041], ["Y", 0.6535, 0.9779, 0.9314], ["Y", 0.3128, 0.5569, 0.8071], ["O", 0.3434, 0.2585, 0.7637], ["O", 0.6043, 0.8943, 0.7673], ["Y", 0.8111, 0.0659, 0.7482], ["O", 0.9428, 0.7832, 0.7044], ["O", 0.355, 0.7649, 0.816], ["O", 0.846, 0.2507, 0.8598], ["Y", 0.6723, 0.0021, 0.6785], ["Y", 0.5675, 0.0388, 0.7983], ["B", 0.8641, 0.8819, 0.8841], ["Y", 0.5422, 0.4663, 0.7456], ["O", 0.1587, 0.334, 0.7903], ["O", 0.5236, 0.2861, 0.9072], ["O", 0.1455, 0.4823, 0.7082], ["O", 0.8525, 0.4988, 0.9067], ["O", 0.8321, 0.662, 0.9606], ["O", 0.2534, 0.0617, 0.7015], ["Y", 0.1851, 0.0034, 0.8646], ["Y", 0.2041, 0.6979, 0.9321], ["O", 0.064, 0.433, 0.8219], ["O", 0.8275, 0.1543, 0.9596], ["O", 0.8226, 0.6554, 0.6523], ["O", 0.5632, 0.5633, 0.8991], ["O", 0.1976, 0.3626, 0.6505], ["O", 0.01, 0.6172, 0.7833], ["Y", 0.0833, 0.0829, 0.7918], ["O", 0.4875, 0.5039, 0.6537], ["O", 0.6877, 0.3433, 0.961], ["O", 0.5076, 0.4995, 0.96], ["O", 0.0359, 0.5163, 0.9597], ["Y", 0.6758, 0.7618, 0.7864], ["O", 0.7185, 0.1714, 0.9033], ["Y", 0.3814, 0.0898, 0.9284], ["O", 0.8154, 0.1955, 0.7091], ["Y", 0.3305, 0.2853, 0.6782], ["O", 0.256, 0.595, 0.752], ["O", 0.6394, 0.8129, 0.9581], ["O", 0.6886, 0.8418, 0.6506], ["Y", 0.84, 0.4284, 0.8036], ["O", 0.2589, 0.4229, 0.9126], ["Y", 0.7298, 0.7406, 0.6876], ["Y", 0.1195, 0.4084, 0.871], ["O", 0.4888, 0.535, 0.7895], ["O", 0.1709, 0.8431, 0.9602], ["Y", 0.3403, 0.9642, 0.6707], ["O", 0.7154, 0.686, 0.7441], ["O", 0.5369, 0.3887, 0.8514], ["O", 0.3323, 0.7204, 0.6478], ["O", 0.3984, 0.0394, 0.8776], ["B", 0.1912, 0.5979, 0.7258], ["Y", 0.9993, 0.3073, 0.6765], ["Y", 0.6038, 0.2203, 0.8655], ["O", 0.0293, 0.1365, 0.7507], ["B", 0.8428, 0.2198, 0.8883], ["O", 0.3101, 0.4498, 0.8479], ["Y", 0.9939, 0.6495, 0.6762], ["Y", 0.6703, 0.4913, 0.9319], ["O", 0.4985, 0.0165, 0.9567], ["Y", 0.9884, 0.8362, 0.9378], ["O", 0.5905, 0.2354, 0.8156], ["O", 0.8925, 0.5165, 0.7152], ["O", 0.3821, 0.958, 0.7708], ["O", 0.6732, 0.7702, 0.8336]]}, "structure_after_r2scan": {"lattice_angstrom": [[9.567, 5.524, 0.0], [-9.567, 5.524, 0.0], [0.0, 0.0, 46.033]], "sites_fractional": [["Ga", 0.0017, 0.4951, 0.6111], ["Ga", 0.1632, 0.8283, 0.6098], ["Ga", 0.0005, 0.0001, 0.6026], ["Ga", 0.1744, 0.3405, 0.6111], ["Ga", 0.3339, 0.6757, 0.61], ["Ga", 0.3372, 0.1607, 0.6093], ["Ga", 0.5005, 0.5039, 0.6135], ["Ga", 0.6687, 0.8317, 0.6114], ["Ga", 0.5059, 0.9999, 0.6091], ["Ga", 0.6682, 0.3342, 0.603], ["Ga", 0.8288, 0.6643, 0.6128], ["Ga", 0.8375, 0.166, 0.6099], ["N", 0.162, 0.6632, 0.5951], ["N", 0.3341, 0.9939, 0.5952], ["N", 0.1711, 0.1686, 0.5964], ["N", 0.3381, 0.5065, 0.5964], ["N", 0.5065, 0.8354, 0.5951], ["N", 0.5003, 0.3357, 0.5964], ["N", 0.6662, 0.6642, 0.5967], ["N", 0.8331, 0.9985, 0.5948], ["N", 0.672, 0.1692, 0.595], ["N", 0.8363, 0.5018, 0.5963], ["N", 0.9964, 0.8302, 0.5958], ["N", 0.0042, 0.3316, 0.5958], ["Ga", 0.1664, 0.6659, 0.5534], ["Ga", 0.3333, 0.9984, 0.5533], ["Ga", 0.1685, 0.1691, 0.553], ["Ga", 0.3347, 0.5018, 0.5542], ["Ga", 0.5008, 0.8329, 0.5534], ["Ga", 0.4989, 0.335, 0.5532], ["Ga", 0.6661, 0.6661, 0.5544], ["Ga", 0.8311, 0.9992, 0.5526], ["Ga", 0.6672, 0.1656, 0.5525], ["Ga", 0.836, 0.5024, 0.5533], ["Ga", 0.9993, 0.8309, 0.553], ["Ga", 0.0011, 0.3337, 0.5537], ["N", 0.0, 0.5, 0.5392], ["N", 0.1667, 0.8333, 0.5392], ["N", 0.0, 0.0, 0.5392], ["N", 0.1667, 0.3333, 0.5392], ["N", 0.3333, 0.6667, 0.5392], ["N", 0.3333, 0.1667, 0.5392], ["N", 0.5, 0.5, 0.5392], ["N", 0.6667, 0.8333, 0.5392], ["N", 0.5, 0.0, 0.5392], ["N", 0.6667, 0.3333, 0.5392], ["N", 0.8333, 0.6667, 0.5392], ["N", 0.8333, 0.1667, 0.5392], ["Ga", 0.0, 0.5, 0.4967], ["Ga", 0.1667, 0.8333, 0.4967], ["Ga", 0.0, 0.0, 0.4967], ["Ga", 0.1667, 0.3333, 0.4967], ["Ga", 0.3333, 0.6667, 0.4967], ["Ga", 0.3333, 0.1667, 0.4967], ["Ga", 0.5, 0.5, 0.4967], ["Ga", 0.6667, 0.8333, 0.4967], ["Ga", 0.5, 0.0, 0.4967], ["Ga", 0.6667, 0.3333, 0.4967], ["Ga", 0.8333, 0.6667, 0.4967], ["Ga", 0.8333, 0.1667, 0.4967], ["N", 0.1667, 0.6667, 0.4828], ["N", 0.3333, 1.0, 0.4828], ["N", 0.1667, 0.1667, 0.4828], ["N", 0.3333, 0.5, 0.4828], ["N", 0.5, 0.8333, 0.4828], ["N", 0.5, 0.3333, 0.4828], ["N", 0.6667, 0.6667, 0.4828], ["N", 0.8333, 1.0, 0.4828], ["N", 0.6667, 0.1667, 0.4828], ["N", 0.8333, 0.5, 0.4828], ["N", 0.0, 0.8333, 0.4828], ["N", 1.0, 0.3333, 0.4828], ["Ga", 0.1667, 0.6667, 0.4403], ["Ga", 0.3333, 1.0, 0.4403], ["Ga", 0.1667, 0.1667, 0.4403], ["Ga", 0.3333, 0.5, 0.4403], ["Ga", 0.5, 0.8333, 0.4403], ["Ga", 0.5, 0.3333, 0.4403], ["Ga", 0.6667, 0.6667, 0.4403], ["Ga", 0.8333, 1.0, 0.4403], ["Ga", 0.6667, 0.1667, 0.4403], ["Ga", 0.8333, 0.5, 0.4403], ["Ga", 0.0, 0.8333, 0.4403], ["Ga", 1.0, 0.3333, 0.4403], ["N", 0.0, 0.5, 0.4263], ["N", 0.1667, 0.8333, 0.4263], ["N", 0.0, 0.0, 0.4263], ["N", 0.1667, 0.3333, 0.4263], ["N", 0.3333, 0.6667, 0.4263], ["N", 0.3333, 0.1667, 0.4263], ["N", 0.5, 0.5, 0.4263], ["N", 0.6667, 0.8333, 0.4263], ["N", 0.5, 0.0, 0.4263], ["N", 0.6667, 0.3333, 0.4263], ["N", 0.8333, 0.6667, 0.4263], ["N", 0.8333, 0.1667, 0.4263], ["Ga", 0.0, 0.5, 0.3838], ["Ga", 0.1667, 0.8333, 0.3838], ["Ga", 0.0, 0.0, 0.3838], ["Ga", 0.1667, 0.3333, 0.3838], ["Ga", 0.3333, 0.6667, 0.3838], ["Ga", 0.3333, 0.1667, 0.3838], ["Ga", 0.5, 0.5, 0.3838], ["Ga", 0.6667, 0.8333, 0.3838], ["Ga", 0.5, 0.0, 0.3838], ["Ga", 0.6667, 0.3333, 0.3838], ["Ga", 0.8333, 0.6667, 0.3838], ["Ga", 0.8333, 0.1667, 0.3838], ["N", 0.1667, 0.6667, 0.3699], ["N", 0.3333, 1.0, 0.3699], ["N", 0.1667, 0.1667, 0.3699], ["N", 0.3333, 0.5, 0.3699], ["N", 0.5, 0.8333, 0.3699], ["N", 0.5, 0.3333, 0.3699], ["N", 0.6667, 0.6667, 0.3699], ["N", 0.8333, 1.0, 0.3699], ["N", 0.6667, 0.1667, 0.3699], ["N", 0.8333, 0.5, 0.3699], ["N", 0.0, 0.8333, 0.3699], ["N", 1.0, 0.3333, 0.3699], ["H", 0.3333, 1.0, 0.3478], ["H", 0.1667, 0.1667, 0.3478], ["H", 0.3333, 0.5, 0.3478], ["H", 0.5, 0.8333, 0.3478], ["H", 0.6667, 0.6667, 0.3478], ["H", 0.6667, 0.1667, 0.3478], ["H", 0.8333, 0.5, 0.3478], ["H", 0.0, 0.8333, 0.3478], ["H", 1.0, 0.3333, 0.3478], ["Ga", 0.005, 0.5074, 0.9992], ["Ga", 0.1677, 0.8369, 0.9997], ["Ga", 0.9944, 0.9995, 0.9994], ["Ga", 0.1661, 0.337, 0.0095], ["Ga", 0.3326, 0.669, 0.0008], ["Ga", 0.3302, 0.1709, 0.9984], ["Ga", 0.5018, 0.4987, 0.9992], ["Ga", 0.6609, 0.8275, 0.9978], ["Ga", 0.498, 0.003, 0.9972], ["Ga", 0.6674, 0.3328, 0.0003], ["Ga", 0.8303, 0.6638, 0.0001], ["Ga", 0.827, 0.1595, 0.9992], ["N", 0.1674, 0.6707, 0.0146], ["N", 0.3334, 0.0053, 0.0129], ["N", 0.1622, 0.1663, 0.0144], ["N", 0.336, 0.5022, 0.0147], ["N", 0.4994, 0.837, 0.0132], ["N", 0.4988, 0.3319, 0.0137], ["N", 0.665, 0.666, 0.014], ["N", 0.8278, 0.9949, 0.0135], ["N", 0.6647, 0.1648, 0.0138], ["N", 0.836, 0.5006, 0.0141], ["N", 0.9988, 0.8348, 0.0133], ["N", 0.9956, 0.3331, 0.0135], ["Ga", 0.1666, 0.6675, 0.0564], ["Ga", 0.3342, 0.0007, 0.0554], ["Ga", 0.1663, 0.1639, 0.0572], ["Ga", 0.3367, 0.503, 0.0574], ["Ga", 0.501, 0.8353, 0.0555], ["Ga", 0.5, 0.333, 0.0559], ["Ga", 0.6669, 0.6674, 0.056], ["Ga", 0.8319, 0.9985, 0.0558], ["Ga", 0.6654, 0.1658, 0.0558], ["Ga", 0.8335, 0.5003, 0.0561], ["Ga", 0.9997, 0.833, 0.0558], ["Ga", 0.9962, 0.3332, 0.0569], ["N", 0.0, 0.5, 0.0703], ["N", 0.1667, 0.8333, 0.0703], ["N", 0.0, 0.0, 0.0703], ["N", 0.1667, 0.3333, 0.0703], ["N", 0.3333, 0.6667, 0.0703], ["N", 0.3333, 0.1667, 0.0703], ["N", 0.5, 0.5, 0.0703], ["N", 0.6667, 0.8333, 0.0703], ["N", 0.5, 0.0, 0.0703], ["N", 0.6667, 0.3333, 0.0703], ["N", 0.8333, 0.6667, 0.0703], ["N", 0.8333, 0.1667, 0.0703], ["Ga", 0.0, 0.5, 0.1128], ["Ga", 0.1667, 0.8333, 0.1128], ["Ga", 0.0, 0.0, 0.1128], ["Ga", 0.1667, 0.3333, 0.1128], ["Ga", 0.3333, 0.6667, 0.1128], ["Ga", 0.3333, 0.1667, 0.1128], ["Ga", 0.5, 0.5, 0.1128], ["Ga", 0.6667, 0.8333, 0.1128], ["Ga", 0.5, 0.0, 0.1128], ["Ga", 0.6667, 0.3333, 0.1128], ["Ga", 0.8333, 0.6667, 0.1128], ["Ga", 0.8333, 0.1667, 0.1128], ["N", 0.1667, 0.6667, 0.1267], ["N", 0.3333, 1.0, 0.1267], ["N", 0.1667, 0.1667, 0.1267], ["N", 0.3333, 0.5, 0.1267], ["N", 0.5, 0.8333, 0.1267], ["N", 0.5, 0.3333, 0.1267], ["N", 0.6667, 0.6667, 0.1267], ["N", 0.8333, 1.0, 0.1267], ["N", 0.6667, 0.1667, 0.1267], ["N", 0.8333, 0.5, 0.1267], ["N", 0.0, 0.8333, 0.1267], ["N", 1.0, 0.3333, 0.1267], ["Ga", 0.1667, 0.6667, 0.1693], ["Ga", 0.3333, 1.0, 0.1693], ["Ga", 0.1667, 0.1667, 0.1693], ["Ga", 0.3333, 0.5, 0.1693], ["Ga", 0.5, 0.8333, 0.1693], ["Ga", 0.5, 0.3333, 0.1693], ["Ga", 0.6667, 0.6667, 0.1693], ["Ga", 0.8333, 1.0, 0.1693], ["Ga", 0.6667, 0.1667, 0.1693], ["Ga", 0.8333, 0.5, 0.1693], ["Ga", 0.0, 0.8333, 0.1693], ["Ga", 1.0, 0.3333, 0.1693], ["N", 0.0, 0.5, 0.1832], ["N", 0.1667, 0.8333, 0.1832], ["N", 0.0, 0.0, 0.1832], ["N", 0.1667, 0.3333, 0.1832], ["N", 0.3333, 0.6667, 0.1832], ["N", 0.3333, 0.1667, 0.1832], ["N", 0.5, 0.5, 0.1832], ["N", 0.6667, 0.8333, 0.1832], ["N", 0.5, 0.0, 0.1832], ["N", 0.6667, 0.3333, 0.1832], ["N", 0.8333, 0.6667, 0.1832], ["N", 0.8333, 0.1667, 0.1832], ["Ga", 0.0, 0.5, 0.2257], ["Ga", 0.1667, 0.8333, 0.2257], ["Ga", 0.0, 0.0, 0.2257], ["Ga", 0.1667, 0.3333, 0.2257], ["Ga", 0.3333, 0.6667, 0.2257], ["Ga", 0.3333, 0.1667, 0.2257], ["Ga", 0.5, 0.5, 0.2257], ["Ga", 0.6667, 0.8333, 0.2257], ["Ga", 0.5, 0.0, 0.2257], ["Ga", 0.6667, 0.3333, 0.2257], ["Ga", 0.8333, 0.6667, 0.2257], ["Ga", 0.8333, 0.1667, 0.2257], ["N", 0.1667, 0.6667, 0.2396], ["N", 0.3333, 1.0, 0.2396], ["N", 0.1667, 0.1667, 0.2396], ["N", 0.3333, 0.5, 0.2396], ["N", 0.5, 0.8333, 0.2396], ["N", 0.5, 0.3333, 0.2396], ["N", 0.6667, 0.6667, 0.2396], ["N", 0.8333, 1.0, 0.2396], ["N", 0.6667, 0.1667, 0.2396], ["N", 0.8333, 0.5, 0.2396], ["N", 0.0, 0.8333, 0.2396], ["N", 1.0, 0.3333, 0.2396], ["H", 0.3333, 1.0, 0.2617], ["H", 0.1667, 0.1667, 0.2617], ["H", 0.3333, 0.5, 0.2617], ["H", 0.5, 0.8333, 0.2617], ["H", 0.6667, 0.6667, 0.2617], ["H", 0.6667, 0.1667, 0.2617], ["H", 0.8333, 0.5, 0.2617], ["H", 0.0, 0.8333, 0.2617], ["H", 1.0, 0.3333, 0.2617], ["Y", 0.1318, 0.2109, 0.9357], ["Y", 0.7969, 0.0021, 0.8426], ["O", 0.9885, 0.4722, 0.6505], ["O", 0.5402, 0.2964, 0.7176], ["Y", 0.6748, 0.604, 0.8577], ["O", 0.3517, 0.1464, 0.6479], ["O", 0.5894, 0.9986, 0.8441], ["O", 0.1279, 0.2161, 0.6998], ["Y", 0.8558, 0.3442, 0.9378], ["Y", 0.4306, 0.8182, 0.736], ["Y", 0.3819, 0.3558, 0.8855], ["O", 0.7526, 0.2022, 0.7721], ["Y", 0.1992, 0.3446, 0.7406], ["B", 0.071, 0.3098, 0.8139], ["Y", 0.3825, 0.1017, 0.7384], ["O", 0.0153, 0.191, 0.83], ["O", 0.3899, 0.4502, 0.7135], ["O", 0.9993, 0.0114, 0.9591], ["Y", 0.3644, 0.5845, 0.6762], ["O", 0.8202, 0.9469, 0.7072], ["O", 0.2083, 0.7149, 0.7147], ["O", 0.4339, 0.802, 0.9087], ["O", 0.8437, 0.7488, 0.8942], ["O", 0.2451, 0.1088, 0.8232], ["Y", 0.181, 0.8041, 0.7962], ["O", 0.1274, 0.8294, 0.9035], ["O", 0.843, 0.9707, 0.7954], ["O", 0.7789, 0.9308, 0.8931], ["O", 0.144, 0.8254, 0.6491], ["O", 0.8255, 0.5478, 0.8394], ["Y", 0.457, 0.6269, 0.9319], ["O", 0.4904, 0.0039, 0.7104], ["Y", 0.9081, 0.6635, 0.7472], ["O", 0.8445, 0.1476, 0.6487], ["O", 0.9499, 0.937, 0.8613], ["O", 0.7243, 0.4515, 0.7667], ["O", 0.5317, 0.0204, 0.6479], ["O", 0.2992, 0.1816, 0.9593], ["O", 0.1579, 0.6052, 0.8835], ["Y", 0.7387, 0.315, 0.73], ["O", 0.5267, 0.7603, 0.701], ["Y", 0.4263, 0.3021, 0.8098], ["Y", 0.3712, 0.8316, 0.8635], ["Y", 0.9871, 0.6468, 0.8736], ["O", 0.1553, 0.8104, 0.843], ["O", 0.2082, 0.1387, 0.9021], ["O", 0.0729, 0.8991, 0.7653], ["Y", 0.0397, 0.9961, 0.7169], ["O", 0.3198, 0.6492, 0.9619], ["O", 0.9579, 0.2523, 0.9034], ["Y", 0.6485, 0.9744, 0.9312], ["Y", 0.308, 0.553, 0.8068], ["O", 0.3441, 0.2545, 0.7628], ["O", 0.5998, 0.888, 0.7673], ["Y", 0.8071, 0.0598, 0.7484], ["O", 0.9414, 0.7773, 0.7045], ["O", 0.35, 0.761, 0.816], ["O", 0.8397, 0.2508, 0.8594], ["Y", 0.6728, 0.9979, 0.6786], ["Y", 0.5603, 0.0317, 0.7983], ["B", 0.857, 0.8737, 0.884], ["Y", 0.5411, 0.4608, 0.7458], ["O", 0.1601, 0.3253, 0.791], ["O", 0.5182, 0.2815, 0.9073], ["O", 0.1447, 0.4755, 0.7086], ["O", 0.8454, 0.491, 0.9061], ["O", 0.829, 0.6595, 0.9603], ["O", 0.2535, 0.0556, 0.7021], ["Y", 0.1781, 0.9954, 0.8647], ["Y", 0.1989, 0.6926, 0.9317], ["O", 0.0623, 0.4268, 0.8214], ["O", 0.8244, 0.151, 0.9596], ["O", 0.8228, 0.6507, 0.6522], ["O", 0.5565, 0.5569, 0.8989], ["O", 0.1968, 0.3561, 0.6507], ["O", 0.0056, 0.611, 0.7835], ["Y", 0.0728, 0.0724, 0.7925], ["O", 0.4873, 0.501, 0.6537], ["O", 0.6854, 0.3416, 0.961], ["O", 0.5051, 0.4978, 0.9599], ["O", 0.0301, 0.5125, 0.9594], ["Y", 0.672, 0.7563, 0.7864], ["O", 0.7123, 0.1669, 0.9029], ["Y", 0.3766, 0.0846, 0.9282], ["O", 0.8163, 0.1905, 0.709], ["Y", 0.3326, 0.2807, 0.6791], ["O", 0.2535, 0.5902, 0.7525], ["O", 0.6359, 0.8107, 0.9581], ["O", 0.6903, 0.8388, 0.6505], ["Y", 0.8338, 0.42, 0.8032], ["O", 0.2525, 0.417, 0.9127], ["Y", 0.7295, 0.7365, 0.6878], ["Y", 0.1134, 0.402, 0.8706], ["O", 0.4841, 0.5301, 0.7892], ["O", 0.1673, 0.8399, 0.9597], ["Y", 0.3399, 0.9595, 0.6709], ["O", 0.7128, 0.6806, 0.7442], ["O", 0.5287, 0.3798, 0.8514], ["O", 0.332, 0.7144, 0.6482], ["O", 0.3918, 0.0339, 0.8777], ["B", 0.1904, 0.592, 0.726], ["Y", 0.0004, 0.3026, 0.677], ["Y", 0.597, 0.2151, 0.865], ["O", 0.0253, 0.1307, 0.7512], ["B", 0.8364, 0.2176, 0.8878], ["O", 0.3037, 0.4406, 0.8475], ["Y", 0.9939, 0.6451, 0.6762], ["Y", 0.6658, 0.4876, 0.9316], ["O", 0.4961, 0.0149, 0.9568], ["Y", 0.9836, 0.8317, 0.9372], ["O", 0.5811, 0.229, 0.8148], ["O", 0.8942, 0.5115, 0.715], ["O", 0.3764, 0.9498, 0.7701], ["O", 0.6669, 0.7641, 0.8337]]}, "definitions": "The barrier for holes is the channel's valence edge less the insulator's, and that for electrons is the insulator's conduction edge less the channel's. By our own rule, the glass's valence edge passes over one filled level for every 20 anions, which in oxides usually puts it 0.2 to 0.7 eV under the highest, and with nitrogen can put it further. Its conduction edge passes over up to as many empty levels that are spread over fewer than ten atoms.", "run_times": ["r²SCAN and HSE06 on the channel's crystal (4 atoms): 11 s on 16 vCPUs (Intel Xeon).", "melt, quench and vibrations of the glass with PET-MAD, 6 runs (100 atoms): 1,810 to 1,949 s each on 4 vCPUs (AMD EPYC).", "r²SCAN relaxation of the glass in the DFT code, 6 runs (100 atoms): 137 to 576 s each on 16 vCPUs (Intel Xeon).", "levels of the glass in the DFT code, once with HSE06 and twice with dielectric-dependent PBE0, 6 runs (100 atoms): 255 to 721 s each on 16 vCPUs (Intel Xeon).", "melt and quench of the insulator on the channel with PET-MAD, 10 runs (282 atoms): 1,181 to 2,729 s each on 16 vCPUs (AMD EPYC).", "r²SCAN relaxation of the stack in the DFT code, 10 runs (372 atoms): 343 to 1,846 s each on 16 vCPUs (Intel Xeon)."]}